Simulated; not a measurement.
{"formula": "LuVO4", "space_group": "I4_1/a", "property": "point defect", "of": {"defect": "O vacancy"}, "method": {"name": "DD-RSH-CAM supercell at one k-point, with the atoms held where r²SCAN left them after a search in PBEsol, and corrected for its size", "program": "VASP 6.6.1, with our DFT code for the band gap and the permittivities, and pydefect 0.10.1 for the correction", "known_error": "Seven anion vacancies' levels were 0.2 eV from measured ones on average."}, "notes": ["Charges from +2 to 0 were calculated, in a supercell of 60 atoms whose images lie 9.6 Å apart. There, at one mean-value k-point, away from Γ, VASP relaxed six defect structures with PBEsol, and then, with r²SCAN, the best at each charge that the defect held. A relaxation stops, often at its first step in the second functional, once it is predicted to gain under 4 meV more in the first or 8 meV in the second, and that gain is counted. One that runs out of steps may have up to 50 meV left. The size correction (after Kumagai and Oba) uses a static permittivity of 12.2 to 17.7 by axis.", "VASP then ran DD-RSH-CAM on three of the defect's structures and on the perfect cell, with the atoms held. Those are the states that were stable in r²SCAN or might become so, and the hybrid hasn't tested any other charge. The valence-band top is the perfect cell's highest level, moved by r²SCAN's step from its k-point to the true top, and the gap of 5.4 eV is DD-RSH-CAM's by our DFT code. DD-RSH-CAM's share of exact exchange falls from 100% at short range to 21% at long range, which is the inverse of the crystal's electronic permittivity, and is half way between at 0.3 Å. Where a band edge is made of d levels whose shell isn't full, DD-RSH-CAM's gap can be far too wide: by 1 to 3 eV in the monoxides from MnO to NiO (Liu et al., 2020, J. Phys.: Condens. Matter 32, 015502). In our tests it is 0.7 eV too wide in TiO₂, whose shell is empty, and in LiCoO₂, whose cobalt has no moment, it is 6.5 eV where HSE06 gives 4.2.", "The remaining notes are on the crystal's structure and ground state.", "A real form can lie above another if it is made at high pressure or temperature. DFT can also misrank two forms, as r²SCAN puts rutile above anatase, and hcp Co above bcc.", "In our tests on thirteen oxides of pentavalent V, the gap in r²SCAN was from 13% narrower than the measured one to 30% wider, and more often wider."], "caution": "Some of these results are doubtful; see the notes after them.", "values": {"host_band_gap_eV": 5.36, "stable_charges": null, "transition_levels": [{"charges": "+2/+1", "above_valence_band_eV": null, "below_conduction_band_eV": null}, {"charges": "+1/0", "above_valence_band_eV": null, "below_conduction_band_eV": null}]}, "structure": {"origin_choice": 2, "cell": {"a": 4.97, "c": 10.991}, "sites": [["Lu", "4a", 0, 0.25, 0.125], ["V", "4b", 0, 0.25, 0.625], ["O", "16f", 0.1502, 0.006, 0.2938]], "relaxed_in": "r²SCAN", "starting_structure": "a calculated one from the Materials Project"}, "ground_state": {"method": "r²SCAN", "program": "our DFT code", "energy_above_hull_meV_per_atom": 21, "magnetic_order": "none"}, "notes_on_the_results": {"notes": ["The study in r²SCAN has these doubts. A separate search, for the crystal's doping limits, found this defect lower, with a formation energy at the valence-band top of −1.81 eV at a charge of +1. So which charges are stable isn't settled, nor is any level or energy that this undercuts. The hybrid ran only on its structures, so a level beside a charge of +2, +1 and 0 isn't settled here either.", "As the Fermi level rises through the gap, the defect's charge seems to go from +2 to +1, then 0. (+2/+1) isn't settled, and came out 3.30 eV above the valence-band top and 2.06 eV below the conduction-band bottom. (+1/0) isn't settled, and came out 4.47 eV above the valence-band top and 0.90 eV below the conduction-band bottom. No negative state was found to be stable in the gap.", "Counting from the valence-band top, the study from r²SCAN's energies, in HSE06's gap of 4.2 eV, has (+2/+1) at 3.11 eV; (+1/0) at 3.69 eV. That puts (+2/+1) 1.07 eV and (+1/0) 0.48 eV below HSE06's conduction-band bottom. Not all of that study's levels are settled.", "At a charge of +2, its nearest V (at first 1.72 Å away) moves about 0.95 Å outwards. At a charge of +1, with one unpaired electron and 85% of the atoms' spin on one V, its nearest V (at first 1.72 Å away) moves about 0.1 Å outwards. At a charge of 0, its nearest V (at first 1.72 Å away) moves about 0.05 Å outwards.", "At a charge of 0, DD-RSH-CAM leaves a force of 2.3 eV/Å, net of any in the perfect cell, on an atom, so that state might gain up to some tenths of an eV by relaxing.", "No run was made at a negative charge, since the search stops where PBEsol shows no level of the defect's own for more electrons, so such a state isn't ruled out.", "The remaining notes are on the crystal's structure and ground state.", "The crystal's relaxation began in space group C2/c with 12 atoms in the primitive cell, and ended within 0.03 Å of the higher symmetry of space group I4_1/a.", "The crystal lies 21 meV per atom above another structure of this formula, a measured one (COD 9013518) in space group I4_1/amd."]}, "run_times": {"this_property": ["Our DFT code, r²SCAN DFPT permittivity and Born charges with their ground state (12 atoms, 128 k-points, further k-points of its own for the field's response): 8 s on 16 vCPUs (AMD EPYC).", "Our DFT code, RPA@r²SCAN dielectric matrix at one q-point with its ground state (12 atoms, 9 k-points, 1,218 empty bands, 150 eV screening cutoff): 23 s on 16 vCPUs (AMD EPYC).", "Our DFT code, DD-RSH-CAM single point (12 atoms, 75 k-points): 35 s on 16 vCPUs (AMD EPYC).", "Our DFT code, DD-RSH-CAM's screened stand-in single point with band energies (12 atoms, 75 k-points, bands at 2 k-points): 51 s on 16 vCPUs (AMD EPYC).", "Our DFT code, r²SCAN single point (12 atoms, 75 k-points): 6 s on 4 vCPUs (AMD EPYC).", "Our DFT code, HSE06 single point with band energies (12 atoms, 75 k-points, bands at 2 k-points): 39 s on 16 vCPUs (AMD EPYC).", "Our DFT code, r²SCAN single point with band energies (12 atoms, 128 k-points, bands at 4 k-points): 9 s on 4 vCPUs (AMD EPYC).", "Our DFT code, r²SCAN DFPT Γ-point phonons, permittivity and Born charges with their ground state (12 atoms, 128 k-points, further k-points of its own for the field's response): 24 s on 16 vCPUs (AMD EPYC).", "pydefect, finite-size charge corrections, 8 runs: 2 to 3 s each on 4 vCPUs, summing to 18 s.", "Its runs, timed or not, include those on the perfect crystal, and the semilocal search for the defect's structures."]}}